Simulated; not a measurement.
{"step": "CH3C(CH2)O* → CH3CO* + CH2*", "face": "Mo(110)", "about": "Part of a network of reactions for the thermal atomic layer deposition of Mo on itself. The slab was cut from the crystal at rev-vdW-DF2's lattice (a = 3.149 Å), and is 6.7 Å thick, with its lowest 50% of atoms held. In rev-vdW-DF2's tests of this slab with Cl, CO and an adatom, a finer k-mesh than the energies' moved an energy of adsorption by up to 0.03 eV (1.5%), a wider cell (where the site was the same) by 0.02 eV (0.8%), and more held layers by 0.02 eV (0.9%), where the percentages are of those energies' mean size. ", "method": "Plane-wave PAW DFT in our DFT code. rev-vdW-DF2 made the structures and vibrations, from starts that learned potentials proposed, and r²SCAN+rVV10, optB88-vdW and RPBE are single points on those structures. optB88-vdW is close kin to rev-vdW-DF2, so their agreement shows little, and RPBE has no dispersion, so it binds large fragments too weakly. A star marks what is adsorbed. Each fragment is alone in its cell on a clean face, where a film that grows is crowded and rough. Energies are electronic, with no zero-point energy unless they say so. The slab is Mo64, with its lowest 32 atoms held, in a cell of 1.12 nm² by 25 Å, with a dipole correction. Its k-mesh is 2×2 shifted for structures and 3×3 for energies, which are extrapolated from a Gaussian smearing of 0.2 eV. Each energy had a search for lower electronic states. rev-vdW-DF2's also tested for a magnet, and the other methods have spin only where it found one. Wavenumbers are with the slab held still, so by the reduced mass the stretch of a bond to one of its atoms is too low, by up to about half where that atom is much the lighter. Reactants and products are each at their lowest found, and apart, from runs that aren't among those timed here. Atoms count as bonded within 1.22 times the sum of their covalent radii plus 0.1 Å, and hollows of different stacking aren't told apart.", "search": "The learned potential PET-MAD began 18 scans and 40 guesses with the bonds half made, and refined the lowest, which it also tried at 24 other places. Another learned potential climbed from 32 copies of the lowest tops. DFT tried 3 of the lowest paths, and a lower one may exist. Moves between sites and conformers are taken to be faster than the step. One calculator jumped between all these structures, which is the likely cause of any warning on its trajectory's energy.", "known_errors": ["Against 15 barriers of small molecules on Ru, Rh, Ir and NiAl, derived from measurements (three are those of functionals that match molecular beams, one of them RPBE), the mean absolute error was 0.41 eV (46% of the mean size) in rev-vdW-DF2, 0.50 (55%) in r²SCAN+rVV10, 0.35 (39%) in optB88-vdW and 0.16 (18%) in RPBE. On average rev-vdW-DF2 put the 7 from the gas 0.56 eV (77%) too low, the 5 splittings on the surface 0.29 eV (31%) too low and the 3 recombinations 0.28 eV (22%) too high. In rev-vdW-DF2, 29 differences between them of over 0.2 eV (0.87 on average) were 58% off, and 86% had the right sign. So rev-vdW-DF2 missed our pass mark (0.2 eV and 25%, with differences under 50% off and 85% right in sign). RPBE met it. Trends between faces are barely tested. No measured case had a halogen, a precursor or a large ligand, or was on Mo or a silicide.", "A random 162 steps were searched again on PET-MAD alone, about three times as hard and from another seed. In rev-vdW-DF2 its top was over 0.1 eV lower (about 14% of a typical barrier) in 24, and that much higher in 11. Only 10 of the lower ones were converged saddles that lead to the products, and those were at most 0.5 eV lower.", "As a test of the program alone, VASP made r²SCAN+rVV10 single points on the same structures for 1099 steps of smaller fragments without spin. Its barriers differed from our DFT code's by a mean 0.004 eV (0.6% of their mean size), and by at most 0.03."], "outcome": "The top is a saddle that was converged on DFT's forces, with a negative curvature along its mode. DFT relaxations from its two sides gave the structures before and after it. Those could stop at 0.05 eV/Å, so either may be a shelf and no true minimum.", "top_above_the_reactants_eV": {"rev-vdW-DF2": 0.69, "r²SCAN+rVV10": 0.72, "optB88-vdW": 0.69, "RPBE": 0.62, "range": "0.10 eV, 15% of their mean size (0.03 eV without RPBE)"}, "reaction_energy_eV": {"rev-vdW-DF2": -0.19, "r²SCAN+rVV10": -0.3, "optB88-vdW": -0.15, "RPBE": -0.16, "range": "0.15 eV, 75% of their mean size (0.15 eV without RPBE)", "signs": "agree"}, "rates": {"about": "By transition-state theory, at kT/h over the highest in free energy of the top and the two sides, with no tunnelling, diffusion or count of equivalent paths. Where two fragments meet, a constant is per site, and is to be multiplied by both coverages. The adsorbate's atoms vibrate harmonically on a rigid slab, with imaginary modes and those under 50 cm⁻¹ raised to that, which understates the entropy of what is loosely bound.", "°C": [200, 300, 400], "forward": {"rev-vdW-DF2_zero_point_change_to_the_top_eV": -0.09, "rev-vdW-DF2_prefactor_over_the_top_at_300_°C_per_s": "7.1e+12", "log10_rate_constant_per_s": {"rev-vdW-DF2": [6.4, 7.6, 8.4], "r²SCAN+rVV10": [6.1, 7.3, 8.2], "optB88-vdW": [6.4, 7.6, 8.4], "RPBE": [7.1, 8.2, 8.9], "range": [1.0, 0.9, 0.7], "range_without_RPBE": [0.3, 0.3, 0.2]}}, "backward": {"rev-vdW-DF2_zero_point_change_to_the_top_eV": 0.08, "rev-vdW-DF2_prefactor_over_the_top_at_300_°C_per_s": "8.0e+11", "log10_rate_constant_per_s": {"rev-vdW-DF2": [1.8, 3.5, 4.7], "r²SCAN+rVV10": [0.3, 2.3, 3.7], "optB88-vdW": [2.2, 3.9, 5.0], "RPBE": [2.8, 4.4, 5.4], "range": [2.5, 2.1, 1.7], "range_without_RPBE": [1.9, 1.6, 1.3]}}}, "in_rev-vdW-DF2": {"apart": {"CH3C(CH2)O*": "C to 2 Mo; H to 1 Mo; C to 1 Mo; O to 2 Mo", "CH2*": "C to 3 Mo; H to 1 Mo", "CH3CO*": "C to 3 Mo; O to 2 Mo"}, "along_the_path": {"before": {"eV_against_the_top_on_the_structures_mesh": -0.38, "parting_C1–C4_Å": 1.51, "bonded": "C to 3 Mo; H to 1 Mo; C to 2 Mo; O to 1 Mo"}, "top": {"eV_against_the_top_on_the_structures_mesh": 0.0, "parting_C1–C4_Å": 2.03, "bonded": "C to 3 Mo; H to 1 Mo; C to 2 Mo; O to 1 Mo"}, "after": {"eV_against_the_top_on_the_structures_mesh": -0.73, "parting_C1–C4_Å": 3.28, "bonded": "C to 3 Mo (×2); H to 1 Mo; O to 2 Mo"}}, "at_the_top": {"bonds_to_the_slab_Å": {"C1–Mo(s)": [2.21, 2.27, 2.33], "H3–Mo(s)": [2.13], "C4–Mo(s)": [2.12, 2.69], "O9–Mo(s)": [2.04]}, "own_bonds_Å": {"C1–H2": 1.11, "C1–H3": 1.13, "C4–C5": 1.51, "C5–H6": 1.1, "C5–H7": 1.1, "C5–H8": 1.1, "C4–O9": 1.32}, "bader_charge_e": -1.25, "bader_charges_e": {"C1": -0.67, "H2": 0.06, "H3": 0.01, "C4": 0.39, "C5": 0.02, "H6": 0.01, "H7": 0.02, "H8": 0.03, "O9": -1.11}, "work_function_eV": {"clean": 4.84, "with_it": 4.5}, "d_band_centre_of_the_bonded_atoms_when_clean_eV": -0.21, "largest_move_of_a_slab_atom_Å": 0.21, "wavenumbers_cm-1": "245i 128 150 195 213 237 345 364 393 434 503 594 726 875 914 978 1076 1183 1316 1331 1411 1411 2607 2905 2919 2981 3027", "structure_Å": "C1 0.00 0.00 1.61; H2 -0.46 0.59 2.42; H3 0.03 -1.05 2.02; C4 1.98 0.10 2.02; C5 2.16 0.88 3.30; H6 1.68 1.86 3.24; H7 1.75 0.31 4.16; H8 3.23 1.02 3.47; O9 2.35 -1.17 2.10; Mo(s) -1.29 0.90 0.05; Mo(s) -0.32 -1.68 0.02; Mo(s) 1.47 0.91 0.13; Mo(s) 2.49 -1.77 0.16"}}, "run_times": ["a search for a fragment's poses with the learned potential PET-MAD (73 atoms): 268 s on 16 vCPUs (AMD EPYC).", "a search for a step's saddles with the learned potential PET-MAD (73 atoms): 490 s on 16 vCPUs (AMD EPYC).", "rev-vdW-DF2 search for a saddle and its ends in our DFT code, with the learned potential PET-MAD choosing the steps (73 atoms): 1,103 s on 16 vCPUs (AMD EPYC).", "rev-vdW-DF2 relaxation of a slab in our DFT code (64 atoms): 29 s on 16 vCPUs (AMD EPYC).", "rev-vdW-DF2 single point on a slab in our DFT code, with a search for lower electronic states, 3 runs (64 to 73 atoms): 20 to 411 s each on 16 vCPUs (AMD EPYC).", "r²SCAN+rVV10 single point on a slab in our DFT code, with a search for lower electronic states, 2 runs (64 to 73 atoms): 166 to 236 s each on 16 vCPUs (AMD EPYC).", "optB88-vdW single point on a slab in our DFT code, with a search for lower electronic states, 2 runs (64 to 73 atoms): 41 to 87 s each on 16 vCPUs (AMD EPYC).", "RPBE single point on a slab in our DFT code, with a search for lower electronic states, 2 runs (64 to 73 atoms): 45 to 80 s each on 16 vCPUs (AMD EPYC).", "searches for saddles and their ends with a learned potential, and not DFT (73 atoms): 17 s on one shared H100.", "rev-vdW-DF2 force constants of an adsorbate by finite differences in our DFT code, 2 runs (73 atoms): 513 to 531 s each on 16 vCPUs (AMD EPYC)."]}